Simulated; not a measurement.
{"formula": "MgCd(AsO4)F", "space_group": "C2/c", "property": "phonon spectrum", "method": {"name": "harmonic phonons by finite displacements in r²SCAN", "program": "Our DFT code for the forces and phonopy 4.13 for the interpolation, with our own scripts for the force constants and sums", "known_error": "In our tests of r²SCAN, 11 of 136 crystals with a measured structure had an imaginary mode, and in 7 crystals whose lowest mode was at 20i to 73i cm⁻¹, VASP's lay within 9 cm⁻¹ of it."}, "notes": ["The force constants are from frozen waves at 6 distinct wavevectors, on a superlattice that is at least 11 Å across.", "The LO–TO splitting is from Born charges and ε∞ found by perturbation theory in our DFT code with r²SCAN.", "The optical frequencies at Γ are without the shift of the longitudinal modes.", "The zone's boundary is listed only where a wave doubles the cell.", "The dispersion's lines are in the reciprocal axes of the conventional cell, and run from Γ up to the wave that doubles the primitive cell. A point with * is interpolated, which is least sure for the lowest branches, and can make a real mode imaginary. At ζ = 0 the longitudinal modes have their shift for that direction. A mode with * that lies below the lowest calculated one may be the interpolation's own error.", "A negative frequency is an imaginary one.", "Wavevectors q are in the reciprocal axes of the conventional cell. After ≡ comes the shortest equivalent one.", "The remaining notes are on the crystal's structure and ground state.", "The gap in r²SCAN is typically 20 to 30% too narrow, by our tests."], "caution": "Some of these results are doubtful; see the notes after them.", "values": {"has_imaginary_modes": true, "most_imaginary_frequency_cm-1": -21, "most_imaginary_at": "q = (1, 0, 0) ≡ (0, 1, 0)", "highest_frequency_cm-1": 891, "optical_frequencies_at_gamma_cm-1": [12, 38, 54, 94, 120, 123, 126, 145, 152, 183, 204, 204, 205, 215, 216, 249, 257, 265, 288, 297, 308, 310, 327, 345, 352, 383, 397, 410, 416, 429, 445, 445, 449, 455, 489, 496, 567, 787, 793, 794, 804, 840, 850, 860, 862], "highest_longitudinal_frequency_at_gamma_cm-1": 891, "frequencies_at_zone_boundary_cm-1": {"q = (1, 0, 0) ≡ (0, 1, 0)": [-21, -3, 66, 94, 98, 110, 122, 130, 133, 148, 166, 193, 195, 209, 209, 220, 227, 233, 237, 240, 269, 275, 290, 292, 324, 340, 353, 374, 377, 391, 408, 431, 434, 436, 447, 465, 473, 476, 512, 568, 799, 811, 821, 824, 837, 844, 872, 880], "q = (1/2, 1/2, 0)": [2, 26, 71, 89, 102, 109, 114, 123, 128, 142, 145, 171, 172, 179, 195, 210, 217, 232, 253, 253, 259, 285, 300, 318, 323, 336, 348, 364, 365, 386, 415, 418, 419, 441, 460, 466, 470, 491, 522, 568, 788, 803, 822, 825, 840, 849, 858, 884], "q = (1/2, 1/2, 1/2)": [31, 43, 75, 89, 94, 98, 121, 122, 126, 133, 168, 179, 180, 185, 202, 204, 227, 235, 245, 264, 280, 295, 303, 305, 320, 331, 349, 359, 367, 371, 394, 400, 420, 433, 450, 452, 488, 489, 554, 558, 786, 803, 811, 837, 842, 846, 856, 888], "q = (1, 0, 1/2) ≡ (0, 1, 1/2)": [35, 35, 94, 94, 98, 98, 137, 137, 151, 151, 171, 171, 189, 189, 216, 216, 230, 230, 243, 243, 291, 291, 306, 306, 321, 321, 353, 353, 380, 380, 416, 416, 422, 422, 450, 450, 471, 471, 554, 554, 803, 803, 826, 826, 843, 843, 872, 872], "q = (0, 0, 1/2)": [38, 38, 60, 60, 80, 80, 109, 109, 145, 145, 147, 147, 181, 181, 202, 202, 219, 219, 252, 252, 282, 282, 310, 310, 338, 338, 350, 350, 371, 371, 411, 411, 437, 437, 455, 455, 466, 466, 563, 563, 789, 789, 801, 801, 854, 854, 876, 876]}, "dispersion_cm-1": {"(ζ, 0, 0)": {"ζ = 0": [0, 0, 0, 12, 39, 54, 94, 120, 126, 130, 145, 166, 183, 204, 204, 210, 216, 217, 249, 257, 266, 288, 297, 308, 310, 327, 352, 383, 384, 397, 416, 416, 429, 445, 445, 455, 489, 496, 503, 567, 793, 794, 804, 822, 850, 860, 862, 875], "ζ = 1/2*": [17, 22, 84, 87, 97, 106, 116, 119, 146, 148, 160, 170, 175, 182, 192, 194, 219, 242, 243, 249, 251, 299, 305, 310, 322, 332, 343, 357, 363, 390, 413, 416, 421, 435, 459, 464, 489, 495, 510, 568, 796, 808, 809, 822, 844, 851, 868, 871], "ζ = 1": [-21, -3, 66, 94, 98, 110, 122, 130, 133, 148, 166, 193, 195, 209, 209, 220, 227, 233, 237, 240, 269, 275, 290, 292, 324, 340, 353, 374, 377, 391, 408, 431, 434, 436, 447, 465, 473, 476, 512, 568, 799, 811, 821, 824, 837, 844, 872, 880]}, "(0, ζ, 0)": {"ζ = 0": [0, 0, 0, 12, 38, 54, 94, 120, 123, 134, 145, 151, 183, 204, 205, 207, 215, 216, 249, 257, 265, 288, 305, 308, 323, 345, 352, 353, 397, 410, 414, 418, 429, 445, 449, 455, 472, 489, 519, 567, 787, 794, 804, 831, 840, 850, 862, 891], "ζ = 5/12*": [-25, 18, 45, 57, 71, 91, 112, 122, 132, 150, 153, 170, 172, 193, 206, 207, 209, 215, 241, 249, 276, 296, 307, 308, 325, 341, 342, 362, 397, 401, 409, 423, 428, 444, 445, 455, 475, 488, 517, 567, 791, 799, 813, 826, 841, 855, 856, 889], "ζ = 1/2*": [-24, 14, 53, 64, 75, 101, 119, 124, 131, 148, 161, 172, 179, 188, 206, 210, 211, 214, 240, 248, 277, 291, 306, 311, 328, 339, 342, 364, 394, 398, 408, 426, 427, 441, 446, 456, 474, 487, 516, 567, 792, 801, 815, 825, 842, 852, 858, 888], "ζ = 1": [-21, -3, 66, 94, 98, 110, 122, 130, 133, 148, 166, 193, 195, 209, 209, 220, 227, 233, 237, 240, 269, 275, 290, 292, 324, 340, 353, 374, 377, 391, 408, 431, 434, 436, 447, 465, 473, 476, 512, 568, 799, 811, 821, 824, 837, 844, 872, 880]}, "(0, 0, ζ)": {"ζ = 0": [0, 0, 0, 12, 54, 90, 94, 120, 125, 126, 145, 152, 183, 204, 204, 206, 216, 222, 249, 257, 272, 296, 297, 308, 310, 327, 352, 369, 383, 397, 416, 429, 445, 445, 445, 454, 455, 489, 496, 595, 788, 793, 794, 804, 850, 860, 862, 885], "ζ = 1/4*": [22, 32, 38, 53, 69, 83, 101, 117, 131, 133, 147, 151, 181, 193, 203, 209, 211, 228, 243, 256, 272, 300, 303, 306, 321, 328, 354, 363, 373, 395, 400, 429, 440, 441, 451, 454, 461, 469, 529, 587, 788, 790, 798, 804, 851, 857, 868, 883], "ζ = 1/2": [38, 38, 60, 60, 80, 80, 109, 109, 145, 145, 147, 147, 181, 181, 202, 202, 219, 219, 252, 252, 282, 282, 310, 310, 338, 338, 350, 350, 371, 371, 411, 411, 437, 437, 455, 455, 466, 466, 563, 563, 789, 789, 801, 801, 854, 854, 876, 876]}}, "density_of_states": {"bin_width_cm-1": 50, "percent_of_modes": [4, 6, 10, 10, 10, 6, 9, 7, 9, 8, 2, 2, 0, 0, 0, 3, 8, 6], "percent_imaginary": 0.3}, "mean_frequency_cm-1": null, "zero_point_energy_meV_per_atom": null, "vibrational_entropy_J_per_K_mol_atoms": null, "isochoric_heat_capacity_J_per_K_mol_atoms": null}, "structure": {"cell": {"a": 6.608, "b": 8.859, "c": 7.118, "beta": 113.64}, "sites": [["Mg", "4a", 0, 0, 0], ["Cd", "4e", 0, 0.3354, 0.25], ["As", "4e", 0, 0.6786, 0.25], ["O", "8f", 0.1197, 0.2133, 0.6261], ["O", "8f", 0.1777, 0.4399, 0.9243], ["F", "4e", 0, 0.0834, 0.25]], "relaxed_in": "r²SCAN", "starting_structure": "a calculated one from the Open Quantum Materials Database"}, "ground_state": {"method": "r²SCAN", "program": "our DFT code", "energy_above_hull_meV_per_atom": 0, "magnetic_order": "none"}, "notes_on_the_results": {"notes": ["There are imaginary modes at 1 of the 6 wavevectors that were calculated. The lowest calculated mode is 21i cm⁻¹ at the zone-boundary point q = (1, 0, 0) ≡ (0, 1, 0). It has 89% of its kinetic energy on Cd, and moves the atoms mostly along c. Cd moves furthest. So the crystal would probably distort at 0 K, unless zero-point motion prevents it. Heat can make such a structure stable, which harmonic phonons can't show.", "The sums over the modes don't count as values, since they need every mode to be real. With every imaginary mode, which is 0.3% of all, taken as a real one of the same size, the sums over the zone give a mean frequency of 366 cm⁻¹, a zero-point energy of 68.1 meV per atom, and at 298 K an entropy of 21.6 and a heat capacity of 18.8 J/(K·mol of atoms). The lowest gap in the spectrum runs from 599 to 786 cm⁻¹."]}, "run_times": {"this_property": ["Our DFT code, r²SCAN single point, 31 runs (16 atoms, 96 k-points): 31 to 48 s each on 4 vCPUs (Intel Xeon), summing to 23 min.", "Our DFT code, r²SCAN single point, 90 runs (32 atoms, 48 k-points): 13 to 44 s each on 16 vCPUs, summing to 41 min.", "Our DFT code, r²SCAN DFPT permittivity and Born charges with their ground state (16 atoms, 48 k-points, further k-points of its own for the field's response): 23 s on 16 vCPUs (Intel Xeon).", "phonopy, phonon spectrum and thermal properties from given force constants (16 atoms): 6 s on 4 vCPUs (AMD EPYC).", "phonopy, phonon density of states from given force constants (16 atoms): 3 s on 4 vCPUs (AMD EPYC).", "phonopy, phonon dispersion from given force constants (16 atoms): 2 s on 4 vCPUs (AMD EPYC).", "Together these used 13 vCPU-hours."]}}